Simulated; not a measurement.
{"formula": "Sr3Mn2PuO9", "space_group": "P-3m1", "property": "magnetic ground state among collinear orders", "method": {"name": "r²SCAN+U (U = 1.7 eV on Mn and 1 eV on Pu)", "program": "dft", "known_error": "On oxides and halides with a U in our tests, it told rightly whether a magnet has a net moment or is an antiferromagnet in 158 of 184, missed measured ordered moments by 0.3 μB on average, and gave an order to 10 of 11 that really have none."}, "notes": ["The moments are spins alone, and a site's is that within a sphere whose radius is about 0.4 of its atom's shortest bond.", "A label such as O2 counts that element's sites, in the structure's order.", "The values with spin–orbit coupling rest on a further run, with no atom moved and the spins started along c. All the others leave it out. A small change in an actinide's spin doesn't show that the coupling matters little.", "The moments on plutonium are the spins alone, without the orbital moment, which opposes the spin and is usually as large or larger. The real moments on plutonium, and their order, may be quite different, or they may vanish.", "In our tests on oxides, the gap in r²SCAN with a U missed measured ones by 0.5 eV on average, and was about as often too wide as too narrow."], "caution": "Some of these results are doubtful; see the notes after them.", "structure": {"cell": {"a": 5.591, "c": 7.052}, "sites": [["Sr", "1a", 0, 0, 0], ["Sr", "2d", "1/3", "2/3", 0.2929], ["Mn", "2d", "1/3", "2/3", 0.8422], ["Pu", "1b", 0, 0, 0.5], ["O", "3e", 0.5, 0, 0], ["O", "6i", 0.1759, 0.8241, 0.687]], "relaxed_in": "r²SCAN+U (U = 1.7 eV on Mn and 1 eV on Pu)", "starting_structure": "a calculated one from the Alexandria database"}, "values": {"magnetic_order": "antiferromagnetic", "kind_of_order_is_decided_in_this_method": true, "net_moment_μB_per_formula_unit": 0.0, "site_moments_μB": {"Mn": [2.69, -2.69], "Pu": [3.3, -3.3], "O2": [0.07, -0.07, 0.02, -0.02]}, "with_spin_orbit": {"sizes_of_spin_moments_μB": {"Mn": 2.69, "Pu": 3.12}}, "without_it_on_the_same_k_points": {"sizes_of_spin_moments_μB": {"Mn": 2.68, "Pu": 3.3}}, "list_of_orders": [{"order": "the ground state's order (spins opposed in 1/3 of the Mn–Mn pairs at 3.94 Å and 1/3 of the Mn–Pu pairs at 4.03 Å)", "energy_meV_per_magnetic_atom": -6.8}, {"order": "parallel spins", "energy_meV_per_magnetic_atom": 0}, {"order": "spins opposed in 2/3 of the Mn–Mn pairs at 3.94 Å and 1/3 of the Mn–Pu pairs at 4.03 Å", "energy_meV_per_magnetic_atom": 4.9}, {"order": "spins opposed in all of the Mn–Mn pairs at 3.94 Å and all of the Mn–Pu pairs at 4.03 Å", "energy_meV_per_magnetic_atom": 23}, {"order": "Mn opposed to Pu (spins opposed in none of the Mn–Mn pairs at 3.94 Å and all of the Mn–Pu pairs at 4.03 Å)", "energy_meV_per_magnetic_atom": 41}]}, "ground_state": {"method": "r²SCAN+U", "program": "dft", "energy_above_hull_meV_per_atom": 70}, "notes_on_the_results": {"notes": ["By their coarse meshes of k-points, the list's energies can be several meV off.", "Spins are opposed in 1/3 of the Mn–Mn pairs at 3.92 Å and in 1/3 of the Mn–Pu pairs at 4.03 Å. The spins form alternating (011) layers, 4.0 Å apart. The pairs that O bridges at over 140° are Mn–O–Mn at 3.92 Å (180°), 1/3 opposed; and Mn–O–Pu at 4.03 Å (178°), 1/3 opposed.", "This is the lowest state found from 12 collinear starts. The list's distances and energies, per Mn or Pu atom, are from rougher runs with fewer k-points, on the structure relaxed from parallel spins. With the two compared states relaxed and with the full k-points, this state lies 16.5 meV per Mn or Pu atom below parallel spins. The list leaves out further states, from +12.7 up.", "An order of the f orbitals strains the crystal by up to 0.3% and shifts atoms by up to 0.05 Å, which is averaged out in the structure that is given. Before that averaging, Mn has 6 O (1 at 1.86, 2 at 1.89 and 3 at 1.96 Å).", "The electrons with a U may settle in several states, and this is the lowest that a search found in this cell. The orbitals with a U have less symmetry than the starting structure, and the atoms were free to follow."]}}